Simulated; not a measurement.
{"formula": "Mn(VO)2(PO4)2·4H2O", "space_group": "I4/m", "property": "Bader charges", "method": {"name": "r²SCAN+U (U = 1.7 eV on Mn and 1 eV on V), with Bader's analysis of the density", "program": "our DFT code", "known_error": "In our tests on over 100 crystals, our DFT code's and VASP's mean charges of an element differed by 0.01 e in the median, and by about 0.3 e at most, in perchlorates, where our DFT code's match a calculation with all the electrons."}, "notes": ["Sites are numbered by element in the order of the structure's list, and are given only where an element's atoms differ by 0.05 e or more.", "A Bader charge is not an oxidation state: in a salt it's usually smaller, and in an alloy it also counts how the atoms share the space.", "Our own script averages the atoms' charges, and gives any maximum of the density on a bond between two like atoms of a non-metal or metalloid to those atoms.", "The remaining notes are on the crystal's structure and ground state.", "In our tests on oxides, the gap in r²SCAN with a U missed measured ones by 0.5 eV on average, and was about as often too wide as too narrow.", "r²SCAN+U can choose the wrong magnetic order, or give one to a crystal that really has none."], "caution": "The crystal's structure or ground state is in some doubt; see the notes after the results.", "values": {"mean_charges_e": {"Mn": 1.66, "V": 2.17, "H": 0.64, "P": 3.89, "O": -1.35}, "charges_of_unlike_sites_e": {"O1": -0.92, "O2": -1.27, "O3": -1.49}, "mean_basin_volumes_Å3": {"Mn": 9.9, "V": 8.1, "H": 1.8, "P": 2.7, "O": 15.7}}, "structure": {"cell": {"a": 6.263, "c": 13.539}, "sites": [["Mn", "2a", 0, 0, 0], ["V", "4e", 0, 0, 0.2765], ["H", "16i", 0.1212, 0.3187, 0.4414], ["P", "4d", 0, 0.5, 0.25], ["O", "4e", 0, 0, 0.158], ["O", "8h", 0.1922, 0.7115, 0], ["O", "16i", 0.0124, 0.3029, 0.3177]], "relaxed_in": "r²SCAN+U (U = 1.7 eV on Mn and 1 eV on V)", "starting_structure": "a calculated one from the Materials Project"}, "ground_state": {"method": "r²SCAN+U", "program": "our DFT code", "energy_above_hull_meV_per_atom": 0, "magnetic_order": "antiferromagnetic", "kind_of_order_is_decided_in_this_method": false}, "notes_on_the_results": {"notes": ["The remaining notes are on the crystal's structure and ground state.", "The magnetic order is undecided, since the lowest states are too close to rank with confidence.", "The gap depends on the order: in r²SCAN+U and on the same k-points, another state, with a net moment of 7.0 μB per formula unit, has a gap that is 0.24 eV narrower."]}, "run_times": {"this_property": ["Our DFT code, r²SCAN+U single point with Bader charges (54 atoms, 72 k-points, spin-polarised): 49 s on 16 vCPUs (AMD EPYC)."]}}